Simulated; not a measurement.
{"formula": "MgIr2O6", "space_group": "P321", "property": "orbital make-up of the electronic states", "method": {"name": "r²SCAN, with Löwdin's projections of the states", "program": "our DFT code", "known_error": "In our tests on 61 crystals, our DFT code and VASP agreed within 0.05 eV on a centre and 1 point on a share nine times in ten, but another choice of orbitals often changes a share by 10 to 60% of itself, and typically moves a centre by 0.1 eV, or by 0.3 for an early metal's d and 0.7 for a metal's p."}, "notes": ["Our DFT code projects the states on free atoms' orbitals, made orthogonal by Löwdin's method, and our own script averages over energy, so counts and shares are approximate.", "A shell's centre is the mean energy of the middle 80% of its filled states, over all its element's atoms, and its marks are the means around their 10% and 90% points. Its count includes its share of the bonds, so a formally empty shell has one too.", "What a shell has below the lowest energy that is counted, as in the 2s bands of N, O and F, is left out, so its count can be short.", "Energies are from the Fermi level, and states are counted down to −12 eV. A shell may have gaps between its marks, so its centre is a mean and needn't be a level. Weight in a distant band can pull a mark far out, and the centre too.", "Densities of states are of both spins, and are converged to about 5%, except beside narrow peaks and in dips. Those at the Fermi level are averaged over about 0.1 eV, so beside a steep edge they take in its tail.", "The rest of the states lies in shells that aren't named, such as most elements' outer s, or in no orbital, as between the atoms. Most metals' empty p shells aren't projected on, so their neighbours' counts and shares take in part of that weight.", "These states are calculated without spin–orbit coupling, which would split Ir 5d.", "The remaining notes are on the crystal's structure and ground state.", "Without a U, r²SCAN can turn an insulating oxide or halide with moments into a metal.", "The magnetic orders were compared without spin–orbit coupling, which is strong on Ir, and can change which is lowest.", "r²SCAN can give a metal moments that are too large, or that the real one lacks, and can choose the wrong order."], "caution": "The crystal's structure or ground state is in some doubt; see the notes after the results.", "structure": {"cell": {"a": 8.621, "c": 4.274}, "sites": [["Mg", "1a", 0, 0, 0], ["Mg", "2d", "1/3", "2/3", 0.4977], ["Ir", "3e", 0.3414, 0, 0], ["Ir", "3f", 0.675, 0, 0.5], ["O", "6g", 0.1075, 0.561, 0.2504], ["O", "6g", 0.1092, 0.2262, 0.2436], ["O", "6g", 0.2169, 0.4406, 0.745]], "relaxed_in": "r²SCAN", "starting_structure": "a calculated one from the Alexandria database"}, "values": {"filled_shells": {"Ir 5d": {"electrons_per_atom": 6.4, "centre_eV": -4.32, "lower_mark_eV": -7.9, "upper_mark_eV": -0.5}, "O 2p": {"electrons_per_atom": 4.9, "centre_eV": -4.38, "lower_mark_eV": -7.6, "upper_mark_eV": -1.3}}, "states_at_the_fermi_level_per_eV_per_atom": 0.47, "mean_states_per_eV_per_atom_in_ranges_from_the_fermi_level": {"−1.5 to 0 eV": 0.49, "−0.3 to 0 eV": 0.64, "0 to 0.3 eV": 0.46, "0 to 1.5 eV": 0.3}, "shares_at_the_fermi_level_percent": {"O 2p": 51, "Ir 5d": 47, "the rest": 2}, "states_at_the_fermi_level_per_eV_per_atom_of_its_element": {"Ir 5d": 0.99, "O 2p": 0.35}}, "ground_state": {"method": "r²SCAN", "program": "our DFT code", "energy_above_hull_meV_per_atom": 90, "magnetic_order": "antiferromagnetic"}, "notes_on_the_results": {"notes": ["Within 1.5 eV of the Fermi level the density of states, per eV and atom and averaged over about 0.1 eV, is highest (0.69) at −0.20 eV. It stays above half of that from −0.72 to +0.93 eV. Within 1.5 eV of the Fermi level it is lowest (0.000) at +1.40 eV.", "The remaining notes are on the crystal's structure and ground state.", "The crystal lies 90 meV per atom above another structure of this formula, one built by analogy with a form of MgRu₂O₆, in space group P4_2/mnm.", "In its magnetic order, a distortion shifts atoms by up to 0.02 Å, which is averaged out in the structure that is given.", "By the formula's charges, its Ir has four 5d electrons, and in an octahedron spin–orbit coupling usually leaves such an ion with no moment (J = 0). So the real crystal may well have no moments on Ir, and no order of them. In our tests K₂OsBr₆ and Ba₂YIrO₆ kept their moments even with the coupling, though both are really non-magnetic (Warzanowski et al., doi:10.1103/PhysRevB.108.125120, 2023; and Hammerath et al., arXiv:1707.06027, 2017)."]}, "run_times": {"this_property": ["Our DFT code, r²SCAN single point with density of states (54 atoms, 96 k-points, 600-point k-mesh for the density of states, spin-polarised): 25 min on 16 vCPUs (AMD EPYC)."]}}